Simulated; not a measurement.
{"formula": "SrLa2Pt9", "space_group": "R-3m", "property": "optical response and colour of a metal", "method": {"name": "r²SCAN", "program": "dft", "known_error": "In our tests on 21 metals, its reflectance near 633 nm missed the measured one by 4 percentage points in the median, but by 19 to 28 in copper, TiN and AuAl₂, and in an earlier test by 38 in VN."}, "notes": ["The spectrum is that of independent particles, without local fields or spin–orbit coupling. The free electrons' damping isn't calculated, but taken as 0.1 eV. The transitions between bands are smeared by 0.1 eV, and their lifetimes, which would smooth peaks and dips, are left out.", "A reflectance is a flat surface's at normal incidence, and the colour is that of its mirror reflection in daylight. They and ε are means over polarisations. The film is free-standing and has that mean ε, and the sunlight is AM1.5G. The sphere is far smaller than the wavelength, and a value for a range is a mean over photon energy.", "r²SCAN misplaces the f levels of La, so the transitions from or to them are unreliable.", "The lowest plasmon is taken as the first energy at which ε₁ rises through zero with an ε₂ under 2, or under 5 if that zero is sharp."], "values": {"unscreened_plasma_energy_of_free_electrons_eV": 3.1, "least_unscreened_plasma_energy_over_polarisations_eV": 2.33, "polarisation_of_plasmon_and_onset": "across c", "lowest_plasmon_eV": null, "interband_onset_eV": null, "reflectance_percent": {"450 nm": 51, "550 nm": 57, "633 nm": 59, "650 nm": 59}, "permittivity_at_633_nm": {"ε1": -4.2, "ε2": 23}, "interband_ε2": {"0.5 eV": 82, "0.75 eV": 41, "1 eV": 31, "1.25 eV": 33, "1.5 eV": 35, "2 eV": 22, "3 eV": 13, "5 eV": 7.6}, "plasmonic_quality_−ε1/ε2_at_633_nm": 0.19, "colour_CIELAB": {"L*": 80, "a*": 0, "b*": 5, "C*": 5}, "sunlight_absorbed_by_an_opaque_piece_percent": 40, "daylight_through_a_10_nm_film_percent": 23, "width_of_hyperbolic_range_eV": 0.0, "absorption_of_a_small_sphere_in_water_um2_per_um3": {"400 to 700 nm": 15, "700 to 1350 nm": 4.6}, "mean_interband_ε2_from_800_to_2500_nm": 41}, "structure": {"cell": {"a": 5.49, "c": 26.702}, "sites": [["Sr", "3a", 0, 0, 0], ["La", "6c", 0, 0, 0.1384], ["Pt", "3b", 0, 0, 0.5], ["Pt", "6c", 0, 0, 0.3322], ["Pt", "18h", 0.165, 0.835, 0.2495]], "relaxed_in": "r²SCAN", "starting_structure": "a calculated one from the Alexandria database"}, "ground_state": {"method": "r²SCAN", "program": "dft", "energy_above_hull_meV_per_atom": 30, "magnetic_order": "none"}, "notes_on_the_results": {"notes": ["The free electrons' plasma energy is 3.10 eV (3.4 across c and 2.3 along c). The plasmon is given for light polarised across c, where the crystal conducts best. That polarisation's ε₁ first rises through zero at 1.21 eV, but with an ε₂ of 25 that is too damped to count as a plasmon. That polarisation has no plasmon up to 24 eV.", "For light polarised across c, the ε₂ of the transitions between bands is already over 1 at 0.3 eV, the lowest energy that is looked at, so no onset is given.", "At 633 nm, by axis, ε is 1.5 + 21i across c and −16 + 27i along c. Depending on the polarisation, it reflects 53% across c and 70% along c, a contrast of 17 points.", "The absorption of a small sphere of it in water has no strong, clear peak between 0.5 and 5 eV, but rises to 64 μm² per μm³ by 5 eV. The sphere's plasmon needs ε₁ near −3.5 and a small ε₂.", "From 1.44 eV to 2.36 eV, ε₁ is negative for one polarisation and positive for another, and that is the widest of several such stretches. But to count as hyperbolic it has to be larger in size than ε₂ in both, and no such range is 0.05 eV wide. Within that stretch it comes nearest at 1.92 eV, where ε is 1.6 + 21i across c and −16 + 29i along c."]}, "run_times": {"this_property": ["r²SCAN single point with independent-particle optics (12 atoms, 256 k-points, 240 bands, k·p interpolation between the k-points): 2.0 min on 4 vCPUs (Intel Xeon)."]}}